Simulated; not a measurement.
{"formula": "NdHo3S6", "space_group": "P2_1/m", "property": "electric field gradients and quadrupole couplings", "method": {"name": "r²SCAN", "program": "our DFT code", "known_error": "In our tests on 74 crystals, 83 quadrupole couplings of various elements lay typically 10% from the measured ones, and within 25% four times in five, though small ones can be far off."}, "notes": ["The gradients are for atoms at rest. Vzz is the tensor's principal value of largest size. A coupling is the size of eQVzz/h, for the isotope's tabulated quadrupole moment Q (Stone, IAEA, INDC(NDS)-0833, 2021). A site's number counts its element's sites in the structure's order.", "Any hyperfine field from the 4f moments of Nd and Ho is left out.", "The remaining notes are on the crystal's structure and ground state.", "Nd and Ho are calculated as trivalent, with their 4f electrons held in the core, so those moments and levels are left out. Their PAW files are pslibrary's, regenerated with an added f projector that was set by agreement with VASP.", "The gap in r²SCAN is typically 20 to 30% too narrow, by our tests."], "caution": "Some of these results are doubtful; see the notes after them.", "values": {"sites": {"Nd": {"Vzz_1e21_V_per_m2": null}, "Ho1": {"Vzz_1e21_V_per_m2": null}, "Ho2": {"Vzz_1e21_V_per_m2": null}, "Ho3": {"Vzz_1e21_V_per_m2": null}, "S1": {"Vzz_1e21_V_per_m2": -3.01, "asymmetry": 0.09, "Vzz_axis": "towards a neighbouring Nd", "isotope": "33S", "quadrupole_coupling_size_MHz": 5.05, "highest_NQR_line_MHz": 2.53}, "S2": {"Vzz_1e21_V_per_m2": 0.71, "asymmetry": 0.8, "Vzz_axis": "at 57° to its shortest bond (to Ho)", "isotope": "33S", "quadrupole_coupling_size_MHz": 1.19, "highest_NQR_line_MHz": 0.653}, "S3": {"Vzz_1e21_V_per_m2": 1.07, "asymmetry": 0.15, "Vzz_axis": "at 81° to its shortest bond (to Ho)", "isotope": "33S", "quadrupole_coupling_size_MHz": 1.8, "highest_NQR_line_MHz": 0.902}, "S4": {"Vzz_1e21_V_per_m2": -2.41, "asymmetry": 0.34, "Vzz_axis": "along c (towards a neighbouring Ho)", "isotope": "33S", "quadrupole_coupling_size_MHz": 4.04, "highest_NQR_line_MHz": 2.06}, "S5": {"Vzz_1e21_V_per_m2": -1.67, "asymmetry": 0.9, "Vzz_axis": "along b", "isotope": "33S", "quadrupole_coupling_size_MHz": 2.79, "highest_NQR_line_MHz": 1.58}, "S6": {"Vzz_1e21_V_per_m2": -3.59, "asymmetry": 0.09, "Vzz_axis": "towards a neighbouring Ho", "isotope": "33S", "quadrupole_coupling_size_MHz": 6.03, "highest_NQR_line_MHz": 3.02}}}, "structure": {"cell": {"a": 11.026, "b": 3.967, "c": 11.301, "beta": 108.79}, "sites": [["Nd", "2e", 0.0488, 0.25, 0.1946], ["Ho", "2e", 0.1614, 0.25, 0.5866], ["Ho", "2e", 0.4405, 0.25, 0.3326], ["Ho", "2e", 0.6802, 0.25, 0.0021], ["S", "2e", 0.1178, 0.25, 0.9633], ["S", "2e", 0.3949, 0.25, 0.5589], ["S", "2e", 0.4777, 0.25, 0.1118], ["S", "2e", 0.7354, 0.25, 0.7724], ["S", "2e", 0.8036, 0.25, 0.2513], ["S", "2e", 0.918, 0.25, 0.5938]], "relaxed_in": "r²SCAN", "starting_structure": "a calculated one from the Materials Project"}, "ground_state": {"method": "r²SCAN", "program": "our DFT code", "energy_above_hull_meV_per_atom": 0, "magnetic_order_without_4f_moments": "none"}, "notes_on_the_results": {"notes": ["In 10²¹ V/m², Vzz comes out as −3.04 (asymmetry 0.64) at Nd, +5.64 (asymmetry 0.41) at Ho1, +6.24 (asymmetry 0.84) at Ho2 and −7.89 (asymmetry 0.12) at Ho3. That isn't given as a value, since the 4f electrons are frozen as a round shell, which leaves out their own gradient.", "By Löwdin's projections, S1's p orbital along the axis of Vzz holds 1.64 electrons, and the two across it 1.58 each on average; S4's p orbital along the axis of Vzz holds 1.64 electrons, and the two across it 1.59 each on average; S6's p orbital along the axis of Vzz holds 1.65 electrons, and the two across it 1.58 each on average. These counts move charge from anions to cations, so they compare only between sites with like neighbours, and to about 0.03 electron. In our tests an imbalance of under 0.2 electron followed the gradient poorly.", "Where the asymmetry is near 1, Vzz's sign and axis say little."]}, "run_times": {"this_property": ["Our DFT code, r²SCAN single point with electric field gradients (20 atoms, 90 k-points): 9 s on 16 vCPUs (AMD EPYC).", "Our DFT code, r²SCAN single point (20 atoms, 90 k-points): 16 s on 16 vCPUs (AMD EPYC).", "Together these used 6.7 vCPU-minutes."]}}